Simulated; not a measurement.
{"formula": "Zr3InN", "space_group": "Cmcm", "property": "surface energy and work function", "of": {"face": "(1 3 0)", "termination": "In, with 3 Zr at 0.30 Å beneath it as cut"}, "method": {"name": "r²SCAN on a slab", "program": "dft", "known_error": "In our r²SCAN tests, work functions were 0.2 eV too low on average and up to 0.7 (37 faces of 16 crystals), and five elements' mean surface energies within 21% of measurement; compounds' are untested."}, "notes": ["The surface stress is rough: in our test on one face of a metal, it went from 0.8 to 1.9 N/m with the mesh and the thickness.", "The cut breaks 25.0 Zr–Zr (2.97 to 3.58 Å), 11.1 Zr–In (3.02 to 3.45 Å), 5.6 Zr–N (2.25 Å) and 2.8 In–In (3.38 Å) bonds per nm², for the two new faces together.", "The slab is bare and stoichiometric. A learned potential (PET-OMat) chose its cut and starting positions, from which r²SCAN relaxed it. A reconstruction may have been missed, and no other thickness was tried."], "caution": "The crystal's structure or ground state is in some doubt; see the notes after the results.", "values": {"surface_energy_J_per_m2": 1.67, "work_function_eV": 3.74, "tensile_surface_stress_averaged_over_directions_N_per_m": 2.1, "outer_atoms_move_out_from_slab_middle_A": {"In": 0.07}}, "structure": {"cell": {"a": 3.383, "b": 11.928, "c": 9.188}, "sites": [["Zr", "4c", 0, 0.0367, 0.25], ["Zr", "8f", 0, 0.379, 0.0372], ["In", "4c", 0, 0.7475, 0.25], ["N", "4a", 0, 0, 0]], "relaxed_in": "r²SCAN", "starting_structure": "a calculated one, made by putting other elements into a structure from the Materials Project or the Crystallography Open Database and relaxing it with the learned potential PET-OMat", "slab": {"atoms": 50, "thickness_A": 12.9, "surface_cell": {"a": 7.83, "b": 9.19, "gamma": 90.0}}}, "ground_state": {"method": "r²SCAN", "program": "dft", "energy_above_hull_meV_per_atom": 0, "magnetic_order": "none"}, "notes_on_the_results": {"notes": ["The remaining notes are on the crystal's structure and ground state.", "Learned potentials relaxed some other structures of this formula and put them higher, and DFT didn't calculate them, so one may still be lower."]}, "run_times": {"this_property": ["The learned potential PET-OMat, first guess at the structure, which DFT may not use (10 atoms): 13 s on 4 vCPUs (AMD EPYC).", "The learned potential PET-OMat, screening and relaxations of candidate slabs, 3 runs (at most 112 atoms): from 38 s (1 face) to 4.5 min (14 faces) on 16 vCPUs (Intel Xeon), summing to 6.0 min.", "r²SCAN relaxation in a fixed cell, 3 runs (cell with vacuum): from 47 s (30 atoms, 44 k-points, 4 steps) to 79 s (20 atoms, 66 k-points, 5 steps) on 16 vCPUs, summing to 3.3 min.", "r²SCAN single point, 2 runs (cell with vacuum): 57 s (50 atoms, 42 k-points) and 90 s (20 atoms, 144 k-points) on 16 vCPUs.", "r²SCAN single point, 4 runs: from 48 s (10 atoms, 1,056 k-points) to 99 s (30 atoms, 96 k-points, cell with vacuum) on 4 vCPUs, summing to 4.8 min.", "r²SCAN relaxation in a fixed cell (30 atoms, 44 k-points, cell with vacuum, 5 steps): 31 s on 16 vCPUs (AMD EPYC).", "r²SCAN single point (30 atoms, 96 k-points, cell with vacuum): 34 s on 16 vCPUs (AMD EPYC).", "Together these used 3.8 vCPU-hours.", "These runs were for 4 cuts of its faces together."]}}